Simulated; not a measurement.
{"formula": "BaRh2Sn3", "space_group": "Cmcm", "property": "electric field gradients and quadrupole couplings", "method": {"name": "r²SCAN", "program": "dft", "known_error": "In our tests on 74 crystals, 83 quadrupole couplings of various elements lay typically 10% from the measured ones, and within 25% four times in five, though small ones can be far off."}, "notes": ["The gradients are for atoms at rest. Vzz is the tensor's principal value of largest size. A coupling is the size of eQVzz/h, for the isotope's tabulated quadrupole moment Q (Stone, IAEA, INDC(NDS)-0833, 2021). A site's number counts its element's sites in the structure's order.", "Spin–orbit coupling is left out, which can move the gradients at and beside Sn. In our tests it moved some heavy elements' by next to nothing, and Bi's in Bi₂Se₃ by over half."], "caution": "Some of these results are doubtful; see the notes after them.", "structure": {"cell": {"a": 11.472, "b": 8.405, "c": 5.851}, "sites": [["Ba", "4c", 0, 0.1516, 0.25], ["Rh", "8e", 0.3106, 0, 0], ["Sn", "4c", 0, 0.5669, 0.25], ["Sn", "8g", 0.1952, 0.7896, 0.25]], "relaxed_in": "r²SCAN", "starting_structure": "a calculated one from the Alexandria database"}, "values": {"sites": {"Ba": {"Vzz_1e21_V_per_m2": 6.75, "asymmetry": 0.9, "Vzz_axis": "along c", "isotope": "137Ba", "quadrupole_coupling_size_MHz": 38.5, "highest_NQR_line_MHz": 21.7}, "Rh": {"Vzz_1e21_V_per_m2": -3.59, "asymmetry": 0.44}, "Sn1": {"Vzz_1e21_V_per_m2": -13.0, "asymmetry": 0.79}, "Sn2": {"Vzz_1e21_V_per_m2": -10.4, "asymmetry": 0.17}}}, "ground_state": {"method": "r²SCAN", "program": "dft", "energy_above_hull_meV_per_atom": 57, "magnetic_order": "none"}, "notes_on_the_results": {"notes": ["At Rh, Sn1 and Sn2, a coarser mesh of k-points may change the gradient by up to a quarter, or by 0.04 × 10²¹ V/m² where it is small.", "Where the asymmetry is near 1, Vzz's sign and axis say little."]}, "run_times": {"this_property": ["r²SCAN single point with electric field gradients (12 atoms, 672 k-points): 22 s on 16 vCPUs (AMD EPYC).", "r²SCAN single point with electric field gradients (12 atoms, 288 k-points): 39 s on 4 vCPUs (AMD EPYC).", "Together these used 8.5 vCPU-minutes."]}}